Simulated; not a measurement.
{"formula": "Ba2CuAsP", "space_group": "Pmmn", "property": "band gap", "method": {"name": "HSE06, without phonons or spin–orbit coupling", "program": "dft", "known_error": "In our tests HSE06 closed several narrow gaps, of up to 0.3 eV, and an optical one of 0.75 eV. A zero can also be false where the real crystal has a lower symmetry."}, "values": {"band_gap_eV": 0.0}, "structure": {"origin_choice": 2, "cell": {"a": 4.081, "b": 8.784, "c": 7.951}, "sites": [["Ba", "4e", 0.25, 0.0256, 0.2453], ["Cu", "2a", 0.25, 0.25, 0.601], ["As", "2a", 0.25, 0.25, 0.8975], ["P", "2b", 0.25, 0.75, 0.5362]], "relaxed_in": "r²SCAN+rVV10", "starting_structure": "a calculated one from the Alexandria database"}, "ground_state": {"method": "r²SCAN+rVV10", "program": "dft", "energy_above_hull_meV_per_atom": 61, "band_gap_eV": 0.0, "magnetic_order": "none"}, "run_times": {"this_property": ["HSE06 single point with band energies (10 atoms, 72 k-points, bands at 9 k-points): 29 s on 16 vCPUs (AMD EPYC)."]}}